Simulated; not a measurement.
{"formula": "ZnS", "space_group": "P3m1", "property": "relaxed structure and formation energy", "method": {"name": "r²SCAN", "program": "dft", "known_error": "On compounds other than oxides and halides in our tests, it missed measured formation enthalpies by 0.06 eV per atom and volumes by 1.6% on average. Its competing phases and elements may have used any of our builds. Put on one zero, their energies agreed within 0.13 meV per atom in nine of ten, but about one magnetic run in fifty ended in another state."}, "notes": ["A learned potential took the relaxation's first steps, and DFT finished it. No distortion of lower symmetry was looked for, except any that an order of spins or orbitals brings, so the crystal may be unstable against one.", "The hull is built from a list of measured and predicted phases of these elements, in the same method. Most of those were relaxed by a learned potential and then loosely by DFT, which in a few left the potential's cell as it was.", "A label such as Zn1 counts that element's sites, in the structure's order.", "The formation energy is relative to hcp Zn and orthorhombic S₈.", "The gap in r²SCAN is typically 20 to 30% too narrow, by our tests."], "structure": {"cell": {"a": 3.81, "c": 56.044}, "sites": [["Zn", "1a", 0, 0, 0], ["Zn", "1a", 0, 0, 0.1112], ["Zn", "1a", 0, 0, 0.2778], ["Zn", "1a", 0, 0, 0.4444], ["Zn", "1a", 0, 0, 0.6666], ["Zn", "1a", 0, 0, 0.7778], ["Zn", "1b", "1/3", "2/3", 0.0556], ["Zn", "1b", "1/3", "2/3", 0.2222], ["Zn", "1b", "1/3", "2/3", 0.3888], ["Zn", "1b", "1/3", "2/3", 0.5555], ["Zn", "1b", "1/3", "2/3", 0.7222], ["Zn", "1b", "1/3", "2/3", 0.8889], ["Zn", "1c", "2/3", "1/3", 0.1667], ["Zn", "1c", "2/3", "1/3", 0.3333], ["Zn", "1c", "2/3", "1/3", 0.4999], ["Zn", "1c", "2/3", "1/3", 0.6111], ["Zn", "1c", "2/3", "1/3", 0.8333], ["Zn", "1c", "2/3", "1/3", 0.9445], ["S", "1a", 0, 0, 0.0416], ["S", "1a", 0, 0, 0.1528], ["S", "1a", 0, 0, 0.3194], ["S", "1a", 0, 0, 0.486], ["S", "1a", 0, 0, 0.7082], ["S", "1a", 0, 0, 0.8194], ["S", "1b", "1/3", "2/3", 0.0973], ["S", "1b", "1/3", "2/3", 0.2639], ["S", "1b", "1/3", "2/3", 0.4305], ["S", "1b", "1/3", "2/3", 0.5972], ["S", "1b", "1/3", "2/3", 0.7639], ["S", "1b", "1/3", "2/3", 0.9306], ["S", "1c", "2/3", "1/3", 0.2084], ["S", "1c", "2/3", "1/3", 0.3749], ["S", "1c", "2/3", "1/3", 0.5415], ["S", "1c", "2/3", "1/3", 0.6527], ["S", "1c", "2/3", "1/3", 0.8749], ["S", "1c", "2/3", "1/3", 0.9861]], "relaxed_in": "r²SCAN", "before_relaxation": {"source": "a calculated one from the Materials Project", "space_group": "P3m1", "cell": {"a": 3.807, "c": 56.08}, "sites": [["Zn", "1a", 0, 0, 0], ["Zn", "1a", 0, 0, 0.1112], ["Zn", "1a", 0, 0, 0.2778], ["Zn", "1a", 0, 0, 0.4445], ["Zn", "1a", 0, 0, 0.6666], ["Zn", "1a", 0, 0, 0.7778], ["Zn", "1b", "1/3", "2/3", 0.0556], ["Zn", "1b", "1/3", "2/3", 0.2222], ["Zn", "1b", "1/3", "2/3", 0.3889], ["Zn", "1b", "1/3", "2/3", 0.5556], ["Zn", "1b", "1/3", "2/3", 0.7222], ["Zn", "1b", "1/3", "2/3", 0.8889], ["Zn", "1c", "2/3", "1/3", 0.1667], ["Zn", "1c", "2/3", "1/3", 0.3334], ["Zn", "1c", "2/3", "1/3", 0.5], ["Zn", "1c", "2/3", "1/3", 0.6112], ["Zn", "1c", "2/3", "1/3", 0.8333], ["Zn", "1c", "2/3", "1/3", 0.9445], ["S", "1a", 0, 0, 0.0416], ["S", "1a", 0, 0, 0.1527], ["S", "1a", 0, 0, 0.3194], ["S", "1a", 0, 0, 0.4861], ["S", "1a", 0, 0, 0.7082], ["S", "1a", 0, 0, 0.8194], ["S", "1b", "1/3", "2/3", 0.0972], ["S", "1b", "1/3", "2/3", 0.2638], ["S", "1b", "1/3", "2/3", 0.4305], ["S", "1b", "1/3", "2/3", 0.5972], ["S", "1b", "1/3", "2/3", 0.7639], ["S", "1b", "1/3", "2/3", 0.9305], ["S", "1c", "2/3", "1/3", 0.2083], ["S", "1c", "2/3", "1/3", 0.375], ["S", "1c", "2/3", "1/3", 0.5416], ["S", "1c", "2/3", "1/3", 0.6527], ["S", "1c", "2/3", "1/3", 0.8749], ["S", "1c", "2/3", "1/3", 0.9861]]}}, "values": {"formation_energy_eV_per_atom": -0.981, "energy_above_hull_meV_per_atom": 0, "cohesive_energy_eV_per_atom": 3.19, "band_gap_eV": 2.72, "gap_is_direct": true, "least_direct_gap_eV": 2.72, "density_g_per_cm3": 4.13, "volume_Å3_per_atom": 19.57, "magnetic_order": "none", "dimensions_of_bonding": 3, "is_polar": true, "nearest_neighbours_Å": {"Zn–S": 2.33}, "neighbours": {"Zn1, Zn2, Zn3, Zn4, Zn5, Zn6, Zn7, Zn8, Zn9, Zn10, Zn11, Zn12, Zn13, Zn14, Zn15, Zn16, Zn17 and Zn18": "4 S at 2.33 to 2.34 Å [ZnS₄ tetrahedron]", "S1, S2, S3, S4, S5, S6, S7, S8, S9, S10, S11, S12, S13, S14, S15, S16, S17 and S18": "4 Zn at 2.33 to 2.34 Å"}, "shortest_distances_of_other_pairs_Å": {"Zn–Zn": 3.81}, "lowest_mixture_of_other_formulas": [{"formula": "ZnS2", "space_group": "Pa-3", "share_of_atoms": 0.75, "formation_energy_eV_per_atom": -0.51, "structure_is_from": "the Materials Project"}, {"formula": "Zn", "share_of_atoms": 0.25}], "energy_above_that_mixture_meV_per_atom": -599}, "measured": ["Measured on ZnS (zincblende, F-43m): band gap 3.68 eV (300 K).", "Measured on ZnS (β, zincblende, F-43m): band gap 3.84 eV.", "Measured on ZnS (zincblende, F-43m): band gap 3.8 eV (direct).", "Measured on ZnS (sphalerite, F-43m): band gap 3.6 eV.", "Measured on ZnS (phase not stated): band gap 3.7 eV (0 K).", "Measured on ZnS (cubic, F-43m): band gap 3.68 eV (298 K).", "Measured on ZnS (sphalerite, F-43m): cohesive energy 3.17 eV per atom.", "Measured on ZnS (phase not stated): cohesive energy 145.8 kcal/mol (atomization energy per formula unit).", "Measured on ZnS (phase not stated): cohesive energy 3.18 eV per atom (printed per chemical bond, four bonds per atom pair).", "Measured on ZnS (phase not stated): density 4100 kg/m³ (Ag-activated scintillator).", "Measured on ZnS (phase not stated): density 4 g/cm³.", "Measured on ZnS (phase not stated): density 4 g/cm³ (pigment).", "Measured on ZnS (phase not stated): formation enthalpy -206 kJ/mol (298 K).", "Measured on ZnS (phase not stated): formation enthalpy -202.9 kJ/mol, or -1.051 eV/atom (298 K).", "Measured on ZnS (sphalerite, F-43m): formation enthalpy -206 kJ/mol (298 K).", "Measured on ZnS (16-layer polytype, P63mc): volume 19.78 Å³/atom (diffraction).", "Measured on ZnS (4-layer polytype, P63mc): volume 19.81 Å³/atom (diffraction).", "Measured on ZnS (P63mc): volume 19.81 Å³/atom (diffraction)."], "notes_on_the_results": {"notes": ["Through its 4 S, each Zn shares corners with 12 Zn (Zn–S–Zn 109 to 110°).", "Another structure of this formula, a measured one (COD 9000107) in space group F-43m, lies 1 meV per atom below the crystal, which counts as a tie, and has nearly the same volume.", "No moments survive from a start with parallel spins.", "The band gap is direct, at Γ."]}, "run_times": {"relaxation_and_ground_state": ["The learned potential PET-MAD, first guess at the structure, which DFT may not use (36 atoms): 17 s on 4 vCPUs (AMD EPYC).", "r²SCAN single point, 2 runs (36 atoms): 15 s (100 k-points) and 18 s (36 k-points, spin-polarised) on 16 vCPUs (AMD EPYC).", "r²SCAN relaxation (36 atoms, 36 k-points, 4 steps): 17 s on 16 vCPUs (AMD EPYC).", "r²SCAN single point with band energies, 2 runs (36 atoms, 36 k-points): 15 s (bands at 28 k-points) and 15 s (bands at 8 k-points) on 16 vCPUs (AMD EPYC).", "Together these used 22 vCPU-minutes."]}}